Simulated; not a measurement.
{"formula": "Ca3Ag11", "space_group": "Immm", "property": "orbital make-up of the electronic states", "method": {"name": "r²SCAN, with Löwdin's projections of the states", "program": "our DFT code", "known_error": "In our tests on 61 crystals, our DFT code and VASP agreed within 0.05 eV on a centre and 1 point on a share nine times in ten, but another choice of orbitals often changes a share by 10 to 60% of itself, and typically moves a centre by 0.1 eV, or by 0.3 for an early metal's d and 0.7 for a metal's p."}, "notes": ["Our DFT code projects the states on free atoms' orbitals, made orthogonal by Löwdin's method, and our own script averages over energy, so counts and shares are approximate.", "A shell's centre is the mean energy of the middle 80% of its filled states, over all its element's atoms, and its marks are the means around their 10% and 90% points. Its count includes its share of the bonds, so a formally empty shell has one too.", "Energies are from the Fermi level, and states are counted down to −12 eV. A shell may have gaps between its marks, so its centre is a mean and needn't be a level. Weight in a distant band can pull a mark far out, and the centre too.", "Densities of states are of both spins, and are converged to about 5%, except beside narrow peaks and in dips. Those at the Fermi level are averaged over about 0.1 eV, so beside a steep edge they take in its tail.", "The empty d shell of Ca is projected on for the shares, and not for the counts.", "The d shell of Ca is wide enough to take in part of the neighbours' states, so its weight at the Fermi level can be too high."], "caution": "Some of these results are doubtful; see the notes after them.", "values": {"filled_shells": {"Ag 4d": {"electrons_per_atom": 9.9, "centre_eV": -4.85, "lower_mark_eV": -6.0, "upper_mark_eV": -3.6}}, "states_at_the_fermi_level_per_eV_per_atom": 0.32, "mean_states_per_eV_per_atom_in_ranges_from_the_fermi_level": {"−1.5 to 0 eV": 0.3, "−0.3 to 0 eV": 0.35, "0 to 0.3 eV": 0.32, "0 to 1.5 eV": 0.42}, "shares_at_the_fermi_level_percent": {"Ca 3d": 23, "Ag 4d": 8, "the rest": 69}, "states_at_the_fermi_level_per_eV_per_atom_of_its_element": {"Ca 3d": 0.34, "Ag 4d": 0.032}}, "structure": {"cell": {"a": 4.614, "b": 9.81, "c": 13.199}, "sites": [["Ca", "2a", 0, 0, 0], ["Ca", "4i", 0, 0, 0.3022], ["Ag", "2d", 0.5, 0, 0.5], ["Ag", "4h", 0, 0.188, 0.5], ["Ag", "8l", 0, 0.2763, 0.1243], ["Ag", "8l", 0, 0.3611, 0.3282]], "relaxed_in": "r²SCAN", "starting_structure": "a calculated one from the Open Quantum Materials Database"}, "ground_state": {"method": "r²SCAN", "program": "our DFT code", "energy_above_hull_meV_per_atom": 40, "magnetic_order": "none"}, "notes_on_the_results": {"notes": ["Within 1.5 eV of the Fermi level the density of states, per eV and atom and averaged over about 0.1 eV, is highest (0.50) at +1.10 eV. Within 1.5 eV of the Fermi level it is lowest (0.24) at the lower end of that range.", "The rest of the states lies in shells that aren't named, such as most elements' outer s, or in no orbital, as between the atoms. At the Fermi level it is so large that the named shells are a poor description. Most metals' empty p shells aren't projected on, so their neighbours' counts and shares take in part of that weight."]}, "run_times": {"this_property": ["Our DFT code, r²SCAN single point with density of states, 2 runs (14 atoms, 9×9×9 k-mesh, 16×16×16 k-mesh for the density of states): 3.3 to 3.6 min each on 16 vCPUs (Intel Xeon).", "Of these, the runs added for the analysis of the shells (methods run: r²SCAN) used 53 vCPU-minutes.", "Of these, the runs added for the analysis of the Fermi level (methods run: r²SCAN) used 57 vCPU-minutes.", "A calculation may also rest on runs that weren't added for it."]}}